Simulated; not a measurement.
{"formula": "ZnSiAsP", "space_group": "I2_12_12_1", "property": "point defect", "of": {"defect": "As on P's site"}, "method": {"name": "HSE06 supercell at one k-point, with the atoms held where r²SCAN left them after a search in PBEsol, and corrected for its size", "program": "VASP 6.6.1, with our DFT code for the band gap and the permittivities, and pydefect 0.10.1 for the correction"}, "notes": ["VASP then ran HSE06 on one of the defect's structures and on the perfect cell, with the atoms held. Those are the states that were stable in r²SCAN or might become so, and the hybrid hasn't tested any other charge. The valence-band top is the perfect cell's highest level, moved by r²SCAN's step from its k-point to the true top, and the gap of 1.8 eV is HSE06's by our DFT code.", "An electron that might trap itself beside it wasn't sought. Only the nearest neighbours are listed, so longer bonds may be left out.", "The remaining notes are on the crystal's structure and ground state.", "The gap in r²SCAN is typically 20 to 30% too narrow, by our tests."], "structure": {"cell": {"a": 5.471, "b": 5.509, "c": 10.694}, "sites": [["Zn", "4c", 0, 0.25, 0.1175], ["Si", "4c", 0, 0.25, 0.6213], ["As", "4a", 0.26, 0, 0.25], ["P", "4b", 0.25, 0.5197, 0]], "relaxed_in": "r²SCAN", "starting_structure": "a calculated one from the Materials Project"}, "values": {"host_band_gap_eV": 1.81, "stable_charges": [0], "transition_levels": []}, "ground_state": {"method": "r²SCAN", "program": "our DFT code", "energy_above_hull_meV_per_atom": 8, "magnetic_order": "none"}, "notes_on_the_results": {"notes": ["Charges from +2 to −2 were calculated, in a supercell of 48 atoms whose images lie 10.2 Å apart. There, at one mean-value k-point, away from Γ, VASP relaxed 16 defect structures with PBEsol, and then, with r²SCAN, the best at each charge that the defect held. A relaxation stops, often at its first step in the second functional, once it is predicted to gain under 4 meV more in the first or 8 meV in the second, and that gain is counted. One that runs out of steps may have up to 50 meV left. The size correction (after Kumagai and Oba) uses a static permittivity of 11.9.", "The defect is neutral at every Fermi level, with no level found in the gap. No positive state was found to be stable in the gap. No negative state was found to be stable in the gap.", "Counting from the valence-band top, the study from r²SCAN's energies, in the same gap, has no level in the gap.", "At a charge of 0, it has 2 Si at 2.35 Å and 2 Zn at 2.45 Å, where P had 2 Si at 2.27 Å and 2 Zn at 2.38 Å."], "on_the_method": {"known_error": "This sort of defect wasn't checked systematically, but donors' levels deeper than 0.1 eV were 0.3 eV from measured ones on average, and anion vacancies' 0.5 eV."}}, "run_times": {"this_property": ["Our DFT code, r²SCAN single point (8 atoms, 72 k-points): 11 s on 4 vCPUs (Intel Xeon Platinum 8259CL).", "Our DFT code, HSE06 single point with band energies (8 atoms, 5×5×5 k-mesh, bands at 3 k-points): 69 s on 16 vCPUs (AMD EPYC).", "Our DFT code, r²SCAN single point with band energies (8 atoms, 128 k-points, bands at 4 k-points): 10 s on 4 vCPUs (AMD EPYC).", "Our DFT code, r²SCAN DFPT Γ-point phonons, permittivity and Born charges with their ground state (8 atoms, 128 k-points, 432-point k-mesh for the density and further k-points of its own for the field's response): 43 s on 16 vCPUs (AMD EPYC).", "pydefect, finite-size charge corrections, 14 runs: 2 to 3 s each on 4 vCPUs, summing to 29 s.", "Its runs, timed or not, include those on the perfect crystal, and the semilocal search for the defect's structures."]}}